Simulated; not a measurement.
{"formula": "Tl2Dy2NpS6", "space_group": "C2/m", "property": "refractive index and optical absorption", "method": {"name": "r²SCAN+rVV10 by independent particles, moved to HSE06's gap, without excitons, local fields, phonons or spin–orbit coupling", "program": "our DFT code", "known_error": "We have no test on magnets or with 4f electrons held in the core, and in our tests on 54 other crystals with direct gaps over 1.2 eV, it missed the refractive index measured below the gap by 3% on average."}, "notes": ["Spin–orbit coupling, which is left out, splits a partly filled f shell, and may change the gap and this spectrum markedly.", "The onsets share the error of HSE06's gap. We have no test on such magnets, and in our tests on four magnetic dioxides of actinides HSE06 missed the measured gap by 0.3 eV on average.", "The remaining notes are on the crystal's structure and ground state.", "Dy is calculated as trivalent, with its 4f electrons held in the core, so their moment and levels are left out. Its PAW file is pslibrary's, regenerated with an added f projector that was set by agreement with VASP.", "A partly filled 5f shell has several states in r²SCAN, and a calculation can end in one that is up to 0.1 eV per atom above the lowest, with another gap and another ranking of the magnetic orders.", "The ground state's moments on neptunium are the spins alone, without the orbital moments that spin–orbit coupling brings. The real moments on neptunium, and their order, may be quite different, or they may vanish.", "r²SCAN puts the filled 5f levels of neptunium too high and the empty ones too low, so the real gap may be much wider than r²SCAN's.", "The ground state's values with spin–orbit coupling are our DFT code's without it, plus the changes that VASP finds in r²SCAN, since our DFT code can't add it with our PAW files that hold 4f electrons in the core.", "r²SCAN+rVV10 can choose the wrong magnetic order, or give one to a crystal that really has none."], "structure": {"cell": {"a": 6.887, "b": 11.937, "c": 7.805, "beta": 107.4}, "sites": [["Tl", "4g", 0, 0.1688, 0], ["Dy", "4h", 0, 0.3335, 0.5], ["Np", "2c", 0, 0, 0.5], ["S", "4i", 0.2607, 0, 0.3021], ["S", "8j", 0.2302, 0.1651, 0.6968]], "relaxed_in": "r²SCAN+rVV10", "starting_structure": "a calculated one from the Alexandria database"}, "values": {"refractive_index_at_long_wavelengths": 2.43, "electronic_permittivity": 5.88, "refractive_index_at_589_nm": 2.59, "refractive_index_at_589_nm_by_polarisation": {"at 8° from c": 2.54, "nearly perpendicular to the bc plane": 2.59, "along b": 2.64}, "birefringence_at_long_wavelengths": 0.058, "birefringence_at_589_nm": 0.097, "abbe_number": null, "onset_of_direct_absorption_at_1_per_μm_eV": 2.64, "onset_above_band_gap_eV": 0.45, "onset_of_direct_absorption_at_10_per_μm_eV": 3.39, "direct_absorption_at_589_nm_per_μm": 0, "efficiency_of_an_ideal_solar_cell_0.5_μm_thick_by_direct_absorption_percent": 9.9}, "ground_state": {"method": "r²SCAN+rVV10", "program": "our DFT code", "energy_above_hull_meV_per_atom": 26, "magnetic_order_without_4f_moments": "antiferromagnetic"}, "notes_on_the_results": {"notes": ["Every transition is moved up by 0.91 eV, which makes the least direct gap 2.30 eV, as in HSE06. The band gap in HSE06 is 2.18 eV, and without phonons nothing is absorbed between the two.", "The transition across r²SCAN+rVV10's least direct gap is forbidden or nearly so: its Kane energy 2|p|²/m is under 0.01 eV. The first transition at that point whose mean Kane energy is 1 eV or more lies 1.91 eV higher.", "Direct absorption that is under 1 per μm, but can still matter in a thick piece, begins at the least direct gap of 2.30 eV.", "Some polarisation reaches 1 per μm at 2.43 eV, and at 2.81 eV all of them do, a spread of 0.38 eV. The first polarisation lies at 27° from b and the last at 29° from c, 80° apart.", "Up to 9 eV, the mean ε₂, smoothed by 0.1 eV, has a peak of 9.7 at 6.1 eV.", "The mean index rises by 0.1556 from 656 to 486 nm, for an Abbe number of 10.2, which doesn't count, since the crystal absorbs at or near those wavelengths.", "Sunlight (AM1.5G) offers 10.9 mA/cm² above the band gap of 2.18 eV, of which a film 500 nm thick on a mirror, with no reflection at its front, absorbs 5.8 by direct transitions. With only the radiative loss of a perfect absorber with that gap, a film's efficiency would be 9.9%.", "In a magnet one shift for all transitions is crude, and those within an ion's own shell, which colour many such crystals, are missing. With Tl and Np, spin–orbit coupling could lower the edge by anything from almost nothing to about 1.2 eV, and no value from this spectrum is corrected for that. If p, d or f levels of Tl and Np form a band edge, spin–orbit coupling mixes them, which can brighten a weak or forbidden transition, though not one that parity forbids, and can shrink the spread between polarisations. The 4f electrons of Dy are held in the core, so every transition from or to them is missing, and the real crystal can absorb light below these onsets. r²SCAN+rVV10 misplaces the f levels of Np, so the transitions from or to them are unreliable."]}, "run_times": {"this_property": ["Our DFT code, HSE06 single point with band energies, 2 runs (22 atoms, 18 k-points, bands at 7 k-points, spin-polarised): 22 to 24 min each on 32 vCPUs (Intel Xeon).", "Our DFT code, PBEsol+U single point, with its SCF unconverged (22 atoms, 6 k-points, spin-polarised): 1.7 min on 4 vCPUs (Intel Xeon).", "Our DFT code, PBEsol+U single point, 2 runs (22 atoms, 6 k-points, spin-polarised): 21 s to 5.0 min each on 4 vCPUs (Intel Xeon).", "Our DFT code, PBEsol+U search for the lowest filling of the orbitals (22 atoms, 6 k-points, spin-polarised, light settings): 2.7 min on 4 vCPUs (Intel Xeon).", "Our DFT code, r²SCAN+rVV10 single point with independent-particle optics (22 atoms, 80 k-points, 153 empty bands, k·p interpolation between the k-points, spin-polarised): 36 min on 32 vCPUs (Intel Xeon).", "Our DFT code, r²SCAN+rVV10 single point with independent-particle optics (22 atoms, 80 k-points, 1 k-point for the optics, 78 empty bands, spin-polarised): 8.4 min on 16 vCPUs (Intel Xeon).", "Together these used 47 vCPU-hours."]}}